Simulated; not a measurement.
{"formula": "YPt4CuGa2", "space_group": "R-3m", "property": "optical response and colour of a metal", "method": {"name": "r²SCAN", "program": "dft", "known_error": "In our tests on 21 metals, its reflectance near 633 nm missed the measured one by 4 percentage points in the median, but by 19 to 28 in copper, TiN and AuAl₂, and in an earlier test by 38 in VN."}, "notes": ["The spectrum is that of independent particles, without local fields or spin–orbit coupling. The free electrons' damping isn't calculated, but taken as 0.1 eV. The transitions between bands are smeared by 0.1 eV, and their lifetimes, which would smooth peaks and dips, are left out.", "A reflectance is a flat surface's at normal incidence, and the colour is that of its mirror reflection in daylight. They and ε are means over polarisations. The film is free-standing and has that mean ε, and the sunlight is AM1.5G. The sphere is far smaller than the wavelength, and a value for a range is a mean over photon energy.", "The lowest plasmon is taken as the first energy at which ε₁ rises through zero with an ε₂ under 2, or under 5 if that zero is sharp. The strongest peak of energy loss can lie far higher. Over 8 eV ε₁ often grazes zero, so the plasmon can be many eV wide, and another zero could have counted. Its energy hasn't been tested against measurement."], "values": {"unscreened_plasma_energy_of_free_electrons_eV": 5.01, "least_unscreened_plasma_energy_over_polarisations_eV": 3.15, "polarisation_of_plasmon_and_onset": "across c", "lowest_plasmon_eV": 13.17, "interband_onset_eV": null, "reflectance_percent": {"450 nm": 52, "550 nm": 60, "633 nm": 64, "650 nm": 64}, "permittivity_at_633_nm": {"ε1": -6.4, "ε2": 20}, "interband_ε2": {"0.5 eV": 66, "0.75 eV": 36, "1 eV": 42, "1.25 eV": 35, "1.5 eV": 24, "2 eV": 19, "3 eV": 11, "5 eV": 6.5}, "plasmonic_quality_−ε1/ε2_at_633_nm": 0.32, "colour_CIELAB": {"L*": 82, "a*": 2, "b*": 7, "C*": 8}, "sunlight_absorbed_by_an_opaque_piece_percent": 36, "daylight_through_a_10_nm_film_percent": 26, "width_of_hyperbolic_range_eV": 0.0, "absorption_of_a_small_sphere_in_water_um2_per_um3": {"400 to 700 nm": 19, "700 to 1350 nm": 4.0}, "mean_interband_ε2_from_800_to_2500_nm": 38}, "structure": {"cell": {"a": 4.243, "c": 25.555}, "sites": [["Y", "3a", 0, 0, 0], ["Pt", "6c", 0, 0, 0.1329], ["Pt", "6c", 0, 0, 0.4021], ["Cu", "3b", 0, 0, 0.5], ["Ga", "6c", 0, 0, 0.2408]], "relaxed_in": "r²SCAN", "starting_structure": "a calculated one from the Alexandria database"}, "ground_state": {"method": "r²SCAN", "program": "dft", "energy_above_hull_meV_per_atom": 84, "magnetic_order": "none"}, "notes_on_the_results": {"notes": ["The free electrons' plasma energy is 5.01 eV (5.7 across c and 3.1 along c). The plasmon is given for light polarised across c, where the crystal conducts best. That polarisation's ε₁ first rises through zero at 4.10 eV, but with an ε₂ of 6.9 that is too damped to count as a plasmon. The lowest zero that is sharp, or has little loss, is the plasmon at 13.17 eV.", "For light polarised across c, the ε₂ of the transitions between bands is already over 1 at 0.3 eV, the lowest energy that is looked at, so no onset is given. A clear window, in which it stays under 1 just above the plasmon, is looked for only where the plasmon lies under 5 eV.", "At 633 nm, by axis, ε is −11 + 15i across c and 2.1 + 29i along c. Depending on the polarisation, it reflects 66% across c and 59% along c, a contrast of 8 points by the unrounded values.", "Between 0.5 and 5 eV, a small sphere of it in water absorbs with its most prominent peak at 4.08 eV, where its cross-section for each volume is 63 μm² per μm³ and ε is −2.5 + 4.8i for the polarisation that absorbs most. The sphere's plasmon needs ε₁ near −3.5 and a small ε₂.", "From 0.47 eV to 2.03 eV, ε₁ is negative for one polarisation and positive for another, and that is the widest of several such stretches. But to count as hyperbolic it has to be larger in size than ε₂ in both, and no such range is 0.05 eV wide. Within that stretch it comes nearest at 0.82 eV, where ε is −38 + 40i across c and 18 + 38i along c."]}, "run_times": {"this_property": ["r²SCAN single point with independent-particle optics (8 atoms, 500 k-points, 131 bands, k·p interpolation between the k-points): 2.1 min on 4 vCPUs (Intel Xeon)."]}}